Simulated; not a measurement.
{"formula": "La3CuSiSe7", "space_group": "P6_3", "property": "effective masses", "method": {"name": "r²SCAN+rVV10 without spin–orbit coupling or phonons, as the bare bands' conductivity masses, averaged over each edge's carriers at 300 K", "program": "The DFT code and BoltzTraP2 26.3.1", "known_error": "In our tests against HSE06 with spin–orbit coupling, r²SCAN's mean masses were 8% off for the electrons of 12 semiconductors and 13% off for the holes of nine, which were mostly too light."}, "notes": ["A carrier's mass is the harmonic mean over directions.", "The distance to the next band is the least at one k-point, among the states within 0.1 eV of the edge.", "Coordinates of k are in the reciprocal axes of the conventional cell.", "The remaining notes are on the crystal's structure and ground state.", "r²SCAN+rVV10 puts Cu's and Ag's filled d levels too high, so such a compound's gap is typically 0.6 to 1.1 eV too narrow, and can close."], "values": {"electron_mass_mₑ": 0.85, "electron_masses_by_direction_mₑ": {"in the ab plane": 0.96, "along c": 0.7}, "electron_density_of_states_mass_mₑ": 1.3, "effective_density_of_conduction_states_at_300_K_per_cm3": 3.6e+19, "conduction_bottom_at": "K", "distance_to_the_next_conduction_band_eV": 0.4, "hole_mass_mₑ": 1.8, "hole_masses_by_direction_mₑ": {"in the ab plane": 1.3, "along c": 5.0}, "hole_density_of_states_mass_mₑ": 2.4, "effective_density_of_valence_states_at_300_K_per_cm3": 9.3e+19, "valence_top_at": "near k = (0, 0, 0.14)", "distance_to_the_next_valence_band_eV": 0.0}, "structure": {"cell": {"a": 10.713, "c": 6.099}, "sites": [["La", "6c", 0.1281, 0.3565, 0], ["Cu", "2a", 0, 0, 0.4748], ["Si", "2b", "1/3", "2/3", 0.5874], ["Se", "2b", "1/3", "2/3", 0.2191], ["Se", "6c", 0.0899, 0.2516, 0.4855], ["Se", "6c", 0.1079, 0.5837, 0.7292]], "relaxed_in": "r²SCAN+rVV10", "starting_structure": "a calculated one from the Materials Project"}, "ground_state": {"method": "r²SCAN+rVV10", "program": "dft", "energy_above_hull_meV_per_atom": 0, "magnetic_order": "none"}, "run_times": {"this_property": ["r²SCAN+rVV10 single point with band energies, 6 runs (24 atoms, 36 k-points): from 12 s (bands at 3 k-points) to 3.3 min (bands at 320 k-points) on 16 vCPUs (AMD EPYC), summing to 10 min.", "r²SCAN+rVV10 single point with band energies (24 atoms, 36 k-points, bands at 1 k-point): 41 s on 4 vCPUs (AMD EPYC).", "BoltzTraP2, band interpolation and Boltzmann transport (24 atoms, 7 bands, 234 irreducible k-points): 12 s on 4 vCPUs (AMD EPYC).", "Together these used 2.7 vCPU-hours."]}}